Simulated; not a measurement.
{"formula": "BaAg2MgV2O8", "space_group": "P-3", "property": "lattice thermal conductivity", "of": {"temperature_K": 600}, "method": {"name": "the phonons' Boltzmann equation by relaxation times, with three-phonon and isotope scattering, and wave-like tunnelling between branches, on forces from r²SCAN", "program": "The DFT code and phono3py 4.13, with our own scripts for the force constants", "known_error": "In our tests near 300 K, some in PBEsol, crystals that were too anharmonic for this method or had imaginary modes came out at 0.3 to 4 times the measured value."}, "notes": ["The crystal is taken as perfectly ordered, and any mixing of its elements on one kind of site, as in a solid solution, would usually lower the conductivity, and greatly if their masses differ widely.", "An element's sites are numbered in the order in which the structure lists them.", "The remaining notes are on the crystal's structure and ground state.", "r²SCAN puts Cu's and Ag's filled d levels too high, so such a compound's gap is typically 0.8 to 1.5 eV too narrow, and can close."], "caution": "Some of these results are doubtful; see the notes after them.", "values": {"conductivity_W_per_m_K": null}, "structure": {"cell": {"a": 5.509, "c": 7.215}, "sites": [["Ag", "2d", "1/3", "2/3", 0.3175], ["Ba", "1a", 0, 0, 0], ["Mg", "1b", 0, 0, 0.5], ["V", "2d", "1/3", "2/3", 0.7489], ["O", "2d", "1/3", "2/3", 0.9815], ["O", "6g", 0.0897, 0.3331, 0.6757]], "relaxed_in": "r²SCAN", "starting_structure": "a calculated one from the Materials Cloud three-dimensional crystals database, as copied in the data set Massive Atomic Diversity"}, "ground_state": {"method": "r²SCAN", "program": "dft", "energy_above_hull_meV_per_atom": 0, "magnetic_order": "none"}, "notes_on_the_results": {"notes": ["The conductivity isn't settled, since the fitted force constants give imaginary phonons, among them one of 23i cm⁻¹ at A (in the Brillouin zone of P-3), moving the atoms mostly perpendicular to c, with 51% of its kinetic energy on Ba, 30% on O (19% on O2 and 10% on O1) and 16% on Ag, so the crystal may be unstable at 0 K in this method, though the error from the fit or the k-points can be as large in a soft mode.", "With the imaginary modes simply left out, phono3py gives 0.91 W/(m K) at 600 K, as a mean over directions, with principal values from 0.87 to 0.92. That is by relaxation times and tunnelling, and without four-phonon scattering. It may be far off, and counts as no value. In our test in DFT, five real crystals with modes of up to 110i cm⁻¹ came out at 0.3 to 1.9 times their measured conductivities.", "Its harmonic spectrum, by frozen waves, leaves it unsettled whether any mode is imaginary. The lowest came out at 8i cm⁻¹ at A."]}, "run_times": {"this_property": ["Drawing of randomly displaced supercells: 2 s on 4 vCPUs (Intel Xeon).", "r²SCAN single point, 72 runs: from 9 s (70 atoms, 4 k-points) to 30 s (70 atoms, 6 k-points) on 16 vCPUs (AMD EPYC), summing to 17 min.", "r²SCAN single point, 32 runs: from 15 s (42 atoms, 6 k-points) to 32 s (56 atoms, 6 k-points) on 4 vCPUs (AMD EPYC), summing to 13 min.", "r²SCAN DFPT permittivity and Born charges with their ground state (14 atoms, 4×4×4 k-mesh, further k-points of its own for the field's response): 9 s on 16 vCPUs (AMD EPYC).", "phono3py, harmonic phonons, after a fit of force constants to given forces (14 atoms, 567 q-points): 47 s on 16 vCPUs (Intel Xeon).", "phono3py, phonon Boltzmann transport by relaxation times with three-phonon scattering, after a fit of force constants to given forces (14 atoms, 567 q-points): 2.0 min on 16 vCPUs (Intel Xeon).", "Together these used 6.2 vCPU-hours."]}}